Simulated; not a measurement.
{"formula": "Cs3ScS3", "space_group": "C2/m", "property": "orbital make-up of the electronic states", "method": {"name": "r²SCAN+rVV10, with Löwdin's projections of the states", "program": "our DFT code", "known_error": "In our tests on 61 crystals, our DFT code and VASP agreed within 0.05 eV on a centre and 1 point on a share nine times in ten, but another choice of orbitals often changes a share by 10 to 60% of itself, and typically moves a centre by 0.1 eV, or by 0.3 for an early metal's d and 0.7 for a metal's p."}, "notes": ["Our DFT code projects the states on free atoms' orbitals, made orthogonal by Löwdin's method, and our own script averages over energy, so counts and shares are approximate.", "A shell's centre is the mean energy of the middle 80% of its filled states, over all its element's atoms, and its marks are the means around their 10% and 90% points. Its count includes its share of the bonds, so a formally empty shell has one too.", "Energies are from the valence-band top, and states are counted down to −17 eV. A shell may have gaps between its marks, so its centre is a mean and needn't be a level. Weight in a distant band can pull a mark far out, and the centre too.", "The shares of the highest filled and the lowest empty state are means over any states that are degenerate with them. Those within 0.3 eV can differ, since a flatter band nearby can outweigh that state.", "The rest of the states lies in shells that aren't named, such as most elements' outer s, or in no orbital, as between the atoms. At the lowest empty state it is so large that the named shells are a poor description. Most metals' empty p shells aren't projected on, so their neighbours' counts and shares take in part of that weight.", "The empty d shell of Cs isn't projected on, so the other atoms' shares take in part of that weight.", "The d shell of Sc is wide enough to take in part of the neighbours' states, so its weight in the filled states can be too high.", "These states are calculated without spin–orbit coupling, which would split Cs 5p.", "The remaining notes are on the crystal's structure and ground state.", "The gap in r²SCAN+rVV10 is typically 20 to 30% too narrow, by our tests."], "structure": {"cell": {"a": 9.237, "b": 13.752, "c": 8.378, "beta": 103.4}, "sites": [["Cs", "4g", 0, 0.1769, 0], ["Cs", "4h", 0, 0.2637, 0.5], ["Cs", "4i", 0.3794, 0, 0.1437], ["Sc", "4i", 0.1651, 0, 0.6454], ["S", "4i", 0.1007, 0, 0.3397], ["S", "8j", 0.2085, 0.3583, 0.2257]], "relaxed_in": "r²SCAN+rVV10", "starting_structure": "a calculated one, made by putting other elements into a structure from the Materials Project or the Crystallography Open Database and relaxing it with the learned potential PET-OMat"}, "values": {"filled_shells": {"Cs 5p": {"electrons_per_atom": 6.0, "centre_eV": -7.75, "lower_mark_eV": -8.2, "upper_mark_eV": -7.5}, "Sc 3d": {"electrons_per_atom": 1.7, "centre_eV": null, "lower_mark_eV": null, "upper_mark_eV": -0.5}, "S 3p": {"electrons_per_atom": 5.1, "centre_eV": -0.84, "lower_mark_eV": -1.8, "upper_mark_eV": -0.2}}, "shares_within_0.3_eV_of_the_valence_band_top_percent": {"S 3p": 94, "Sc 3d": 1, "the rest": 5}, "shares_within_0.3_eV_of_the_conduction_band_bottom_percent": {"Sc 3d": 67, "S 3p": 3, "the rest": 30}, "shares_of_the_highest_filled_state_percent": {"S 3p": 94, "Sc 3d": 2, "the rest": 4}, "shares_of_the_lowest_empty_state_percent": {"Sc 3d": 57, "S 3p": 3, "the rest": 40}}, "ground_state": {"method": "r²SCAN+rVV10", "program": "our DFT code", "energy_above_hull_meV_per_atom": 0, "magnetic_order": "none"}, "notes_on_the_results": {"notes": ["Part of Sc 3d lies far down, among the s bands, which pull its lower mark down to −7.5 eV, and can pull its centre too, which comes out at −1.33 eV, so neither is given as a value.", "The highest energy at which Cs 5p holds most of the states is −7.36 eV, and the next band begins 5.15 eV above that."]}, "run_times": {"this_property": ["Our DFT code, r²SCAN+rVV10 single point with density of states (14 atoms, 48 k-points, 448-point k-mesh for the density of states): 32 s on 16 vCPUs (AMD EPYC)."]}}